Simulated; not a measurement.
{"step": "SiH2I2* → SiH2I* + I*", "face": "NiSi(010)", "about": "Part of a network of reactions for the thermal atomic layer deposition of NiSi on itself. The slab was cut from the crystal at rev-vdW-DF2's lattice (a = 5.156, b = 3.364, c = 5.600 Å), and is 6.7 Å thick, with its lowest 40% of atoms held and Ni and Si outermost. In rev-vdW-DF2 its surface energy is 16% above that of the lowest face that was tried, (111), at chemical potentials midway between those of the film's equilibria with its two neighbouring solids. In rev-vdW-DF2's tests of this slab with Cl, CO and an adatom, a finer k-mesh than the energies' moved an energy of adsorption by up to 0.01 eV (0.9%), a wider cell (where the site was the same) by 0.05 eV (3.9%), and more held layers by 0.03 eV (2.3%), where the percentages are of those energies' mean size. Large adsorbates in the wide cell also shift the top atoms sideways, by up to 0.5 Å, which those tests don't cover. ", "method": "Plane-wave PAW DFT in our DFT code. rev-vdW-DF2 made the structures and vibrations, from starts that learned potentials proposed, and r²SCAN+rVV10, optB88-vdW and RPBE are single points on those structures. optB88-vdW is close kin to rev-vdW-DF2, so their agreement shows little, and RPBE has no dispersion, so it binds large fragments too weakly. A star marks what is adsorbed. Each fragment is alone in its cell on a clean face, where a film that grows is crowded and rough. Energies are electronic, with no zero-point energy unless they say so. The slab is Ni40Si40, with its lowest 32 atoms held, in a cell of 1.16 nm² by 25 Å, with a dipole correction. Its k-mesh is 2×2 shifted for structures and 3×3 shifted for energies, which are extrapolated from a Gaussian smearing of 0.2 eV. Each energy had a search for lower electronic states. rev-vdW-DF2's also tested for a magnet, and the other methods have spin only where it found one. Wavenumbers are with the slab held still, so by the reduced mass the stretch of a bond to one of its atoms is too low, by up to about half where that atom is much the lighter. Reactants and products are each at their lowest found, and apart, from runs that aren't among those timed here. For a metal complex that any cycle doses, a whole silane, H2, O2, O3 and N2O, that is only among the forms in which it lands from the gas. Free molecules and solids were relaxed in rev-vdW-DF2 too, in cells and meshes of their own, and each method has one cutoff for them and the slab. Atoms count as bonded within 1.22 times the sum of their covalent radii plus 0.1 Å, and hollows of different stacking aren't told apart.", "search": "The learned potential PET-MAD began 18 scans and 40 guesses with the bonds half made, and refined the lowest, which it also tried at 24 other places. Another learned potential climbed from 32 copies of the lowest tops. DFT tried 4 of the lowest paths, and a lower one may exist. Moves between sites and conformers are taken to be faster than the step. One calculator jumped between all these structures, which is the likely cause of any warning on its trajectory's energy.", "known_errors": ["Against 15 barriers of small molecules on Ru, Rh, Ir and NiAl, derived from measurements (three are those of functionals that match molecular beams, one of them RPBE), the mean absolute error was 0.41 eV (46% of the mean size) in rev-vdW-DF2, 0.50 (55%) in r²SCAN+rVV10, 0.35 (39%) in optB88-vdW and 0.16 (18%) in RPBE. On average rev-vdW-DF2 put the 7 from the gas 0.56 eV (77%) too low, the 5 splittings on the surface 0.29 eV (31%) too low and the 3 recombinations 0.28 eV (22%) too high. In rev-vdW-DF2, 29 differences between them of over 0.2 eV (0.87 on average) were 58% off, and 86% had the right sign. So rev-vdW-DF2 missed our pass mark (0.2 eV and 25%, with differences under 50% off and 85% right in sign). RPBE met it. Trends between faces are barely tested. No measured case had a halogen, a precursor or a large ligand, or was on Mo or a silicide.", "A random 162 steps were searched again on PET-MAD alone, about three times as hard and from another seed. In rev-vdW-DF2 its top was over 0.1 eV lower (about 14% of a typical barrier) in 24, and that much higher in 11. Only 10 of the lower ones were converged saddles that lead to the products, and those were at most 0.5 eV lower.", "As a test of the program alone, VASP made r²SCAN+rVV10 single points on the same structures for 1099 steps of smaller fragments without spin. Its barriers differed from our DFT code's by a mean 0.004 eV (0.6% of their mean size), and by at most 0.03."], "outcome": "The top is a saddle that was converged on DFT's forces, with a negative curvature along its mode. DFT relaxations from its two sides gave the structures before and after it. Those could stop at 0.05 eV/Å, so either may be a shelf and no true minimum.", "top_above_the_reactants_eV": {"rev-vdW-DF2": 0.09, "r²SCAN+rVV10": 0.09, "optB88-vdW": 0.08, "RPBE": 0.05, "range": "0.04 eV, of values near zero (0.01 eV without RPBE)"}, "top_above_the_free_molecule_eV": {"rev-vdW-DF2": -1.92, "r²SCAN+rVV10": -2.18, "optB88-vdW": -1.93, "RPBE": -0.73, "range": "1.45 eV, 86% of their mean size (0.26 eV without RPBE)", "signs": "agree"}, "reaction_energy_eV": {"rev-vdW-DF2": -0.07, "r²SCAN+rVV10": -0.08, "optB88-vdW": -0.06, "RPBE": -0.1, "range": "0.04 eV, of values near zero (0.02 eV without RPBE)", "signs": "agree"}, "rates": {"about": "By transition-state theory, at kT/h over the highest in free energy of the top and the two sides, with no tunnelling, diffusion or count of equivalent paths. Where two fragments meet, a constant is per site, and is to be multiplied by both coverages. The adsorbate's atoms vibrate harmonically on a rigid slab, with imaginary modes and those under 50 cm⁻¹ raised to that, which understates the entropy of what is loosely bound.", "°C": [200, 300, 400], "forward": {"rev-vdW-DF2_zero_point_change_to_the_top_eV": -0.01, "rev-vdW-DF2_prefactor_over_the_top_at_300_°C_per_s": "2.2e+12", "log10_rate_constant_per_s": {"rev-vdW-DF2": [11.4, 11.6, 11.7], "r²SCAN+rVV10": [11.5, 11.6, 11.7], "optB88-vdW": [11.6, 11.7, 11.8], "RPBE": [11.9, 11.9, 12.0], "range": [0.5, 0.3, 0.3], "range_without_RPBE": [0.2, 0.1, 0.1]}}, "backward": {"rev-vdW-DF2_zero_point_change_to_the_top_eV": 0.0, "rev-vdW-DF2_prefactor_over_the_top_at_300_°C_per_s": "1.4e+12", "log10_rate_constant_per_s": {"rev-vdW-DF2": [10.4, 10.7, 11.0], "r²SCAN+rVV10": [10.4, 10.7, 10.9], "optB88-vdW": [10.7, 11.0, 11.2], "RPBE": [10.5, 10.8, 11.0], "range": [0.3, 0.3, 0.3], "range_without_RPBE": [0.3, 0.3, 0.3]}}, "from_the_gas": {"about": "Of an ideal gas that is trapped at every collision, and then either leaves or takes this step, on 15 sites a nm².", "collisions_per_site_and_s_at_10_Pa": [4800.0, 4400.0, 4000.0], "log10_chance_per_collision": {"rev-vdW-DF2": [0.0, 0.0, 0.0], "r²SCAN+rVV10": [0.0, 0.0, 0.0], "optB88-vdW": [0.0, 0.0, 0.0], "RPBE": [0.0, 0.0, -0.1], "range": [0.0, 0.0, 0.1], "range_without_RPBE": [0.0, 0.0, 0.0]}}}, "in_rev-vdW-DF2": {"apart": {"SiH2I2*": "I to 1 Ni; Si to 1 Si; I to 1 Si", "I*": "I to 1 Ni and 2 Si", "SiH2I*": "Si to 1 Si; I to 1 Ni"}, "along_the_path": {"before": {"eV_against_the_top_on_the_structures_mesh": -0.08, "parting_Si2–I5_Å": 3.09, "bonded": "I to 1 Ni; Si to 1 Si; I to 1 Si"}, "top": {"eV_against_the_top_on_the_structures_mesh": 0.0, "parting_Si2–I5_Å": 4.25, "bonded": "I to 1 Ni; Si to 1 Si; I to 2 Si"}, "after": {"eV_against_the_top_on_the_structures_mesh": -0.14, "parting_Si2–I5_Å": 5.43, "bonded": "I to 1 Ni; Si to 1 Si; I to 1 Ni and 1 Si"}}, "at_the_top": {"bonds_to_the_slab_Å": {"I1–Ni(s)": [2.73], "Si2–Si(s)": [2.33], "I5–Si(s)": [2.66, 3.04]}, "own_bonds_Å": {"I1–Si2": 2.57, "Si2–H3": 1.49, "Si2–H4": 1.5}, "bader_charge_e": -0.49, "bader_charges_e": {"I1": -0.39, "Si2": 1.53, "H3": -0.63, "H4": -0.64, "I5": -0.36}, "work_function_eV": {"clean": 5.01, "with_it": 4.74}, "d_band_centre_of_the_bonded_atoms_when_clean_eV": -1.77, "largest_move_of_a_slab_atom_Å": 0.21, "wavenumbers_cm-1": "15i 24 29 51 72 76 103 267 292 406 537 646 884 2124 2157", "structure_Å": "I1 0.00 0.00 2.65; Si2 -1.38 -2.13 2.26; H3 -0.77 -3.15 3.17; H4 -2.78 -1.83 2.70; I5 -1.75 -6.37 2.26; Ni(s) 0.83 -0.38 0.08; Si(s) -0.69 -2.14 0.03; Si(s) -0.70 -7.21 -0.03; Si(s) -2.86 -4.71 -0.04"}}, "run_times": ["a search for a fragment's poses with the learned potential PET-MAD (85 atoms): 1,112 s on 16 vCPUs (Intel Xeon).", "a search for a step's saddles with the learned potential PET-MAD (85 atoms): 1,250 s on 16 vCPUs (Intel Xeon).", "rev-vdW-DF2 search for a saddle and its ends in our DFT code, with the learned potential PET-MAD choosing the steps, 2 runs (85 atoms): 585 to 2,373 s each on 16 vCPUs (Intel Xeon).", "rev-vdW-DF2 relaxation of a slab in our DFT code (80 atoms): 40 s on 16 vCPUs (Intel Xeon).", "rev-vdW-DF2 single point on a slab in our DFT code, with a search for lower electronic states, 3 runs (80 to 85 atoms): 38 to 545 s each on 16 vCPUs (Intel Xeon).", "r²SCAN+rVV10 single point on a slab in our DFT code, with a search for lower electronic states, 2 runs (80 to 85 atoms): 153 to 477 s each on 16 vCPUs (AMD EPYC, Intel Xeon).", "optB88-vdW single point on a slab in our DFT code, with a search for lower electronic states, 2 runs (80 to 85 atoms): 35 to 132 s each on 16 vCPUs (AMD EPYC, Intel Xeon).", "RPBE single point on a slab in our DFT code, with a search for lower electronic states, 2 runs (80 to 85 atoms): 28 to 92 s each on 16 vCPUs (AMD EPYC, Intel Xeon).", "searches for saddles and their ends with a learned potential, and not DFT (85 atoms): 18 s on one shared H100.", "rev-vdW-DF2 force constants of an adsorbate by finite differences in our DFT code (85 atoms): 515 s on 16 vCPUs (AMD EPYC)."]}